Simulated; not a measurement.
{"formula": "RbI", "space_group": "Fm-3m", "property": "the elastic constants, and the bulk, shear and Young's moduli", "method": {"name": "small strains, starting from the crystal as relaxed in optB88-vdW", "program": "VASP 6.6.1", "run_in": "optB88-vdW", "as_run": ["VASP strained the relaxed crystal, in optB88-vdW."], "in_general": "The cell is strained slightly along each independent direction, its atoms are relaxed, and the elastic constants are read from the stresses, in the ground state's own method and magnetic order. The moduli are Hill's means for a dense polycrystal at 0 K. They say how a perfect crystal gives at first, and nothing of when it yields or breaks. Our DFT code, VASP or ABINIT gives the forces and stresses, and our own scripts fit the constants to them. Outside our DFT code they also relax the atoms, and they correct VASP's stress for its cutoff."}, "notes": ["VASP strained the relaxed crystal, in optB88-vdW."], "caution": "Some of these results are doubtful; see the notes after them.", "structure": {"cell": {"a": 7.312}, "sites": [["Rb", "4a", 0, 0, 0], ["I", "4b", 0.5, 0.5, 0.5]], "relaxed_in": "optB88-vdW", "starting_structure": "a measured one from the Crystallography Open Database"}, "values": {"bulk_modulus_in_GPa": 13, "shear_modulus_in_GPa": 6, "Young's_modulus_in_GPa": 15}, "notes_on_the_results": {"notes": ["Elastic constants in GPa (atoms relaxed under strains of about 1%): C₁₁ = 32.9, C₁₂ = 2.3, C₄₄ = 2.6.", "A polycrystal, by Hill's mean: bulk modulus 12.5 GPa, shear modulus 5.8 GPa, Young's modulus 15.0 GPa, Poisson's ratio 0.30. The crystal is so anisotropic that the mean is only a rough guide, since Reuss's and Voigt's bounds put the shear modulus between 3.9 and 7.7 GPa."]}, "run_times": {"this_calculation": ["The learned potential PET-OMat, finite-difference Hessian to precondition DFT's relaxation, 2 runs (2 atoms): 1 s each on 4 vCPUs (AMD EPYC).", "VASP, optB88-vdW relaxation in a fixed cell for the elastic constants, 2 runs (2 atoms, 6×6×6 k-mesh, 1 step): 26 to 29 s each on 16 vCPUs.", "Together these used 15 vCPU-minutes."]}}